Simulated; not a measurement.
{"formula": "MgSc2Zr3N6", "space_group": "C2/m", "property": "orbital make-up of the electronic states", "method": {"name": "r²SCAN, with Löwdin's projections of the states", "program": "our DFT code", "known_error": "In our tests on 61 crystals, our DFT code and VASP agreed within 0.05 eV on a centre and 1 point on a share nine times in ten, but another choice of orbitals often changes a share by 10 to 60% of itself, and typically moves a centre by 0.1 eV, or by 0.3 for an early metal's d and 0.7 for a metal's p."}, "notes": ["Our DFT code projects the states on free atoms' orbitals, made orthogonal by Löwdin's method, and our own script averages over energy, so counts and shares are approximate.", "A shell's centre is the mean energy of the middle 80% of its filled states, over all its element's atoms, and its marks are the means around their 10% and 90% points. Its count includes its share of the bonds, so a formally empty shell has one too.", "What a shell has below the lowest energy that is counted, as in the 2s bands of N, O and F, is left out, so its count can be short.", "Energies are from the Fermi level, and states are counted down to −12 eV. A shell may have gaps between its marks, so its centre is a mean and needn't be a level. Weight in a distant band can pull a mark far out, and the centre too.", "Densities of states are of both spins, and are converged to about 5%, except beside narrow peaks and in dips. Those at the Fermi level are averaged over about 0.1 eV, so beside a steep edge they take in its tail.", "The rest of the states lies in shells that aren't named, such as most elements' outer s, or in no orbital, as between the atoms. Most metals' empty p shells aren't projected on, so their neighbours' counts and shares take in part of that weight.", "The d shell of Sc is wide enough to take in part of the neighbours' states, so its weight in the filled states and at the Fermi level can be too high."], "values": {"filled_shells": {"Sc 3d": {"electrons_per_atom": 1.5, "centre_eV": -3.98, "lower_mark_eV": -6.0, "upper_mark_eV": -0.6}, "Zr 4d": {"electrons_per_atom": 2.3, "centre_eV": -4.55, "lower_mark_eV": -6.4, "upper_mark_eV": -1.1}, "N 2p": {"electrons_per_atom": 4.3, "centre_eV": -4.49, "lower_mark_eV": -6.1, "upper_mark_eV": -3.0}}, "states_at_the_fermi_level_per_eV_per_atom": 0.2, "mean_states_per_eV_per_atom_in_ranges_from_the_fermi_level": {"−1.5 to 0 eV": 0.11, "−0.3 to 0 eV": 0.19, "0 to 0.3 eV": 0.21, "0 to 1.5 eV": 0.29}, "shares_at_the_fermi_level_percent": {"Zr 4d": 51, "Sc 3d": 26, "N 2p": 20, "the rest": 3}, "states_at_the_fermi_level_per_eV_per_atom_of_its_element": {"Sc 3d": 0.32, "Zr 4d": 0.41, "N 2p": 0.078}}, "structure": {"cell": {"a": 13.958, "b": 3.205, "c": 6.395, "beta": 103.09}, "sites": [["Mg", "2a", 0, 0, 0], ["Sc", "4i", 0.3345, 0, 0.6686], ["Zr", "2c", 0, 0, 0.5], ["Zr", "4i", 0.3353, 0, 0.166], ["N", "4i", 0.1673, 0, 0.0824], ["N", "4i", 0.1663, 0, 0.584], ["N", "4i", 0.4996, 0, 0.253]], "relaxed_in": "r²SCAN", "starting_structure": "a calculated one from the Alexandria database"}, "ground_state": {"method": "r²SCAN", "program": "our DFT code", "energy_above_hull_meV_per_atom": 19, "magnetic_order": "none"}, "notes_on_the_results": {"notes": ["Within 1.5 eV of the Fermi level the density of states, per eV and atom and averaged over about 0.1 eV, is highest (0.38) at the upper end of that range. Within 1.5 eV of the Fermi level it is lowest (0.034) at the lower end of that range."]}, "run_times": {"this_property": ["Our DFT code, r²SCAN single point with density of states (12 atoms, 726 k-points, 4,851-point k-mesh for the density of states): 61 s on 16 vCPUs (AMD EPYC)."]}}